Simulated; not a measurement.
{"layers_of": "CH", "formula": "CH", "series": "Only the coverage changes.", "face": "η₂-CuAl(001)", "about": "Part of a network of reactions for the thermal atomic layer deposition of CuAl on itself. The slab was cut from the crystal at rev-vdW-DF2's lattice (a = 12.064, b = 4.085, c = 6.914 Å), and is 11.3 Å thick, with its lowest 70% of atoms held and Al and Cu outermost. That cell is monoclinic, with β = 124.9°. In rev-vdW-DF2 it had the lowest surface energy of 43 endings of 6 low-index faces that aren't polar, each in its smallest cell, at chemical potentials midway between those of the film's equilibria with its two neighbouring solids. In rev-vdW-DF2's tests of this slab with Cl, CO and an adatom, a finer k-mesh than the energies' moved an energy of adsorption by up to 0.02 eV (1.6%), a wider cell (where the site was the same) by 0.01 eV (1.1%), and more held layers by 0.05 eV (3.6%), where the percentages are of those energies' mean size. The film is taken to be this form of the crystal, though it may grow in another, or be amorphous.", "method": "Plane-wave PAW DFT in our DFT code. rev-vdW-DF2 made the structures and vibrations, from starts that learned potentials proposed, and r²SCAN+rVV10, optB88-vdW and RPBE are single points on those structures. optB88-vdW is close kin to rev-vdW-DF2, so their agreement shows little. RPBE has no dispersion, so it binds large fragments too weakly, to the slab and to each other. A star marks what is adsorbed. Energies are electronic, with no zero-point energy unless they say so. PET-MAD ran with D3 dispersion. The slab is Al60Cu55, with its lowest 80 atoms held, in a cell of 1.23 nm² by 27.5 Å, with a dipole correction. Its k-mesh is 2×2 shifted for structures and 3×3 shifted for energies, which are extrapolated from a Gaussian smearing of 0.2 eV. Each energy had a search for lower electronic states. rev-vdW-DF2's also tested for a magnet, and the other methods have spin only where it found one. Each layer is the lowest that was found with every copy whole and touching the slab, and with no atom of the slab over about 1.8 Å from its site. It has to repeat with the cell, so an order that doesn't fit is missed. Copies may not come within bonding distance, of about 1.25 single bonds, except by metal, Si or B atoms, or as bare P. Nothing here tests a layer against breaking up, or against a compound of the film.", "known_errors": ["Against 9 binding energies of H, O and small molecules on Ru, Rh and Ir, derived from measurements, the mean absolute error was 0.33 eV (29% of the mean size) in rev-vdW-DF2, 0.49 (43%) in r²SCAN+rVV10, 0.33 (29%) in optB88-vdW and 0.29 (25%) in RPBE. In rev-vdW-DF2, all of them were too strong. RPBE's error is mostly that of NH₃ and two alkanes, which it binds too weakly or not at all. In rev-vdW-DF2, 7 differences between them of over 0.2 eV (0.61 on average) were 25% off, and 100% had the right sign. So rev-vdW-DF2 missed our pass mark (0.2 eV and 25%, with differences under 50% off and 85% right in sign). Trends between faces are barely tested. No measured case had a halogen, a precursor or a large ligand, or was on Mo or a compound.", "Against the 7 densest layers seen in vacuum on Ru and Rh, the mean absolute error was 0.10 of a layer (17% of the mean size) in rev-vdW-DF2, 0.14 (23%) in r²SCAN+rVV10, 0.10 (17%) in optB88-vdW and 0.08 (14%) in RPBE. Ours end where one more molecule binds by under 30 kT, partly at assumed temperatures, and Cl's and Br's were 56% and 31% too dense in rev-vdW-DF2, though slow sticking may limit the measured ones. Against 2 measured falls of binding with coverage on Ru, the mean absolute error was 0.18 eV (41% of the mean size) in rev-vdW-DF2, 0.15 (34%) in r²SCAN+rVV10, 0.18 (40%) in optB88-vdW and 0.07 (16%) in RPBE. So rev-vdW-DF2 met our pass mark (20% in the layers, and 0.2 eV and 50% in the falls). No measured case was of a large ligand, or on Mo or a compound.", "For 42 random fragments and faces, a search twice as long from another seed differed by 0.010 eV a copy on average over 216 counts (4% of their mean change with coverage), and 0.24 at worst, where no atom of the slab had moved by over 0.8 Å. Where one had, it was 0.037 eV a copy on average over 69 counts (11% of their mean change with coverage), and 0.23 at worst.", "In 54 random cases with no spin in the narrower cells, VASP's r²SCAN+rVV10 gave the changes in a copy's mean energy with coverage within 0.011 eV of this program's on average (2.4% of their mean size), and 0.05 eV at worst."], "search": "At each count the learned potential PET-MAD began 64 to 96 relaxations, of ordered and random arrangements and of changes to the lowest. Another learned potential also ranked the lowest, with short anneals. DFT relaxed up to 4 of each count, and a lower one may exist.", "reaction": "CH4(g) → CH* + 1.5 H2(g)", "how_to_read": "A further copy's energy is the mean for those added since the row before. Structures have z from the clean slab's highest atom. Distances between copies leave out H. Only the last listed copy vibrates, with everything else still, and it needn't be a typical one.", "clean_face_in_rev-vdW-DF2": {"sides_Å": [[11.86, 0.0], [-5.73, 10.39]], "repeats_of_its_smallest_cell": 5, "work_function_eV": 4.09, "highest_atoms_Å": "Cu -0.30 7.53 -1.24; Cu -3.82 9.61 -1.24; Cu 3.22 5.45 -1.24; Cu 6.74 3.37 -1.24; Cu 10.25 1.30 -1.24; Cu 7.70 0.99 -1.13; Cu 4.18 3.06 -1.13; Cu 5.49 9.30 -1.13; Cu -2.85 7.22 -1.13; Cu 0.66 5.14 -1.13; Al -1.62 9.31 -0.19; Al 0.59 1.00 -0.19; Al 1.90 7.24 -0.19; Al 5.42 5.16 -0.19; Al 8.94 3.08 -0.19; Cu 0.84 9.46 -0.05; Cu 3.05 1.15 -0.05; Cu 4.36 7.38 -0.05; Cu 7.88 5.30 -0.05; Cu -0.47 3.23 -0.05; Al 5.52 1.32 0.00; Al 2.00 3.39 0.00; Al 3.31 9.63 0.00; Al 6.83 7.55 0.00; Al -1.51 5.47 0.00"}, "layers": [{"copies": 1, "per_nm²": 0.8, "each_further_copy_eV": {"rev-vdW-DF2": 1.37, "r²SCAN+rVV10": 1.44, "optB88-vdW": 1.3, "RPBE": 1.68, "range": "0.38 eV, 26% of their mean size (0.14 eV without RPBE)", "signs": "agree"}, "in_rev-vdW-DF2": {"copies_by_their_bonds": {"C to 2 Al and 2 Cu": 1}, "bonds_to_the_slab_Å": {"C–Al": "1.95", "C–Cu": "2.17"}, "mean_bader_charge_e": -1.67, "work_function_eV": 4.04, "largest_move_of_a_slab_atom_Å": 0.37, "the_last_copy's_wavenumbers_cm-1": "310 480 589 686 723 3012", "structure_Å": "C 4.79 0.08 1.00; H 4.78 0.06 2.10"}}, {"copies": 5, "per_nm²": 4.1, "each_further_copy_eV": {"rev-vdW-DF2": 1.44, "r²SCAN+rVV10": 1.48, "optB88-vdW": 1.37, "RPBE": 1.73, "range": "0.36 eV, 24% of their mean size (0.11 eV without RPBE)", "signs": "agree"}, "mean_of_all_copies_eV": {"rev-vdW-DF2": 1.42, "r²SCAN+rVV10": 1.47, "optB88-vdW": 1.36, "RPBE": 1.72}, "in_rev-vdW-DF2": {"copies_by_their_bonds": {"C to 2 Al and 2 Cu": 5}, "bonds_to_the_slab_Å": {"C–Al": "1.94", "C–Cu": "2.23"}, "to_the_nearest_other_copy_Å": "4.08 to 4.09", "mean_bader_charge_e": -1.69, "work_function_eV": 4.02, "largest_move_of_a_slab_atom_Å": 0.32, "the_last_copy's_wavenumbers_cm-1": "252 492 579 676 737 3015", "structure_Å": "C 4.79 0.07 1.07; H 4.78 0.06 2.16; C 1.27 2.15 1.07; H 1.27 2.14 2.17; C -2.25 4.23 1.07; H -2.25 4.22 2.17; C 6.10 6.30 1.07; H 6.09 6.30 2.16; C 2.58 8.38 1.07; H 2.57 8.37 2.16"}}, {"copies": 7, "per_nm²": 5.7, "mean_of_all_copies_eV": {"rev-vdW-DF2": 1.5, "r²SCAN+rVV10": 1.58, "optB88-vdW": 1.43, "RPBE": 1.85}, "in_rev-vdW-DF2": {"copies_by_their_bonds": {"C to 2 Al and 2 Cu": 5, "C to 3 Al and 1 Cu": 2}, "bonds_to_the_slab_Å": {"C–Al": "1.92 to 2.14", "C–Cu": "2.18 to 2.24"}, "to_the_nearest_other_copy_Å": "3.25 to 3.62", "mean_bader_charge_e": -1.76, "work_function_eV": 4.0, "largest_move_of_a_slab_atom_Å": 0.87, "the_last_copy_is_bonded": "C to 3 Al and 1 Cu", "the_last_copy's_wavenumbers_cm-1": "360 391 543 607 687 2918", "structure_Å": "C 6.03 6.21 1.02; H 5.99 6.18 2.12; C -2.31 4.18 0.99; H -2.27 4.24 2.09; C -0.95 10.38 0.99; H -0.92 10.44 2.09; C 10.19 0.94 0.84; H 10.29 1.46 1.81; C 1.31 2.22 1.03; H 1.39 2.35 2.13; C 2.52 8.28 1.02; H 2.52 8.23 2.12; C 7.76 9.38 0.84; H 8.17 9.72 1.81"}}, {"copies": 10, "per_nm²": 8.1, "mean_of_all_copies_eV": {"rev-vdW-DF2": 1.61, "r²SCAN+rVV10": 1.69, "optB88-vdW": 1.53, "RPBE": 1.99}, "in_rev-vdW-DF2": {"copies_by_their_bonds": {"C to 3 Al and 1 Cu": 5, "C to 2 Al and 2 Cu": 5}, "bonds_to_the_slab_Å": {"C–Al": "1.91 to 2.17", "C–Cu": "2.16 to 2.18"}, "to_the_nearest_other_copy_Å": "3.18", "mean_bader_charge_e": -1.79, "work_function_eV": 4.05, "largest_move_of_a_slab_atom_Å": 0.85, "the_last_copy_is_bonded": "C to 2 Al and 2 Cu", "the_last_copy's_wavenumbers_cm-1": "338 382 685 712 818 2899", "structure_Å": "C 6.57 3.09 0.81; H 6.83 3.54 1.79; C 10.09 1.01 0.81; H 10.35 1.46 1.79; C -3.98 9.32 0.81; H -3.72 9.77 1.79; C -0.46 7.24 0.81; H -0.20 7.69 1.79; C 3.05 5.17 0.81; H 3.31 5.61 1.79; C -2.29 4.15 0.90; H -2.25 4.22 2.01; C 1.22 2.07 0.90; H 1.27 2.14 2.01; C 4.74 -0.01 0.90; H 4.79 0.07 2.01; C 2.53 8.30 0.90; H 2.58 8.37 2.01; C 6.05 6.22 0.90; H 6.10 6.30 2.01"}}, {"copies": 12, "per_nm²": 9.7, "mean_of_all_copies_eV": {"rev-vdW-DF2": 1.71, "r²SCAN+rVV10": 1.83, "optB88-vdW": 1.61, "RPBE": 2.13}, "in_rev-vdW-DF2": {"copies_by_their_bonds": {"C to 3 Al and 1 Cu": 3, "C to 3 Al and 2 Cu": 2, "C to 2 Al and 1 Cu": 2, "C to 2 Al and 2 Cu": 2, "C to 2 Al and 3 Cu": 1, "C to 3 Al": 1, "C to 2 Al and 3 Cu; H to 1 Al": 1}, "bonds_to_the_slab_Å": {"C–Al": "1.92 to 2.24", "C–Cu": "1.92 to 2.35", "H–Al": "2.03"}, "to_the_nearest_other_copy_Å": "3.02 to 3.45", "mean_bader_charge_e": -1.81, "work_function_eV": 3.85, "largest_move_of_a_slab_atom_Å": 1.59, "the_last_copy_is_bonded": "C to 3 Al and 1 Cu", "the_last_copy's_wavenumbers_cm-1": "382 483 594 668 720 2875", "structure_Å": "C -2.96 5.97 0.70; H -3.09 6.41 1.72; C 5.85 6.96 1.16; H 5.98 6.69 2.23; C -0.30 10.98 1.21; H 0.04 10.73 2.24; C 2.68 5.76 0.84; H 3.25 5.80 1.80; C 11.21 0.72 0.21; H 11.07 0.55 1.31; C 2.03 2.38 1.13; H 1.65 2.18 2.16; C 2.74 9.24 1.13; H 2.38 9.33 2.18; C -0.15 7.85 0.90; H 0.22 8.04 1.94; C -3.40 9.39 0.82; H -3.76 9.90 1.74; C 8.40 2.29 1.59; H 8.34 2.18 2.69; C 5.64 3.89 0.21; H 5.57 3.67 1.31; C -0.52 4.31 1.32; H -0.36 3.96 2.37"}}, {"copies": 13, "per_nm²": 10.6, "mean_of_all_copies_eV": {"rev-vdW-DF2": 1.93, "r²SCAN+rVV10": 2.02, "optB88-vdW": 1.85, "RPBE": 2.36}, "in_rev-vdW-DF2": {"copies_by_their_bonds": {"C to 2 Al and 2 Cu": 8, "C to 3 Al and 2 Cu": 3, "C to 3 Al and 1 Cu": 1, "C to 2 Al and 1 Cu": 1}, "bonds_to_the_slab_Å": {"C–Al": "1.89 to 2.09", "C–Cu": "1.94 to 2.35"}, "to_the_nearest_other_copy_Å": "2.79 to 3.09", "mean_bader_charge_e": -1.71, "work_function_eV": 3.84, "largest_move_of_a_slab_atom_Å": 1.62, "the_last_copy_is_bonded": "C to 3 Al and 2 Cu", "the_last_copy's_wavenumbers_cm-1": "318 554 590 632 682 2893", "structure_Å": "C 0.11 4.62 0.61; H 0.52 5.08 1.53; C 7.45 0.72 0.79; H 7.89 0.92 1.80; C 1.29 2.23 1.47; H 1.62 2.67 2.43; C 6.09 6.44 0.85; H 6.05 6.31 1.96; C 0.34 7.51 0.62; H -0.12 6.96 1.46; C 3.15 5.16 0.71; H 3.71 5.42 1.63; C -4.05 9.70 0.70; H -3.17 9.74 1.38; C 3.10 8.39 1.17; H 3.37 8.39 2.25; C -0.92 9.99 1.33; H -1.07 10.18 2.41; C -2.73 3.78 1.07; H -2.76 4.07 2.14; C 5.62 3.08 0.47; H 5.37 3.44 1.50; C 10.48 0.98 0.88; H 9.79 1.36 1.65; C -2.72 6.87 0.95; H -3.07 6.57 1.96"}}, {"copies": 14, "per_nm²": 11.4, "mean_of_all_copies_eV": {"rev-vdW-DF2": 2.03, "r²SCAN+rVV10": 2.12, "optB88-vdW": 1.95, "RPBE": 2.46}, "in_rev-vdW-DF2": {"copies_by_their_bonds": {"C to 2 Al and 2 Cu": 11, "C to 3 Al and 1 Cu": 3}, "bonds_to_the_slab_Å": {"C–Al": "1.88 to 2.21", "C–Cu": "1.92 to 2.25"}, "to_the_nearest_other_copy_Å": "2.81 to 3.03", "mean_bader_charge_e": -1.64, "work_function_eV": 3.83, "largest_move_of_a_slab_atom_Å": 1.51, "the_last_copy_is_bonded": "C to 3 Al and 1 Cu", "the_last_copy's_wavenumbers_cm-1": "364 548 592 653 679 2829", "structure_Å": "C 0.23 4.72 0.59; H 0.71 5.07 1.53; C 7.38 0.95 1.22; H 7.38 1.02 2.33; C 1.35 2.28 1.53; H 1.55 2.62 2.56; C 5.98 6.74 1.05; H 5.79 6.83 2.14; C 0.27 7.65 0.58; H -0.08 7.15 1.51; C 3.17 5.36 0.78; H 3.47 5.87 1.71; C -4.07 9.72 0.84; H -3.40 9.49 1.70; C 4.02 2.48 0.59; H 4.10 3.06 1.53; C 3.02 8.49 1.05; H 3.19 8.36 2.14; C -1.07 10.06 1.14; H -1.12 10.16 2.25; C -2.53 3.92 1.14; H -2.42 3.93 2.24; C 6.58 3.93 0.58; H 6.30 3.38 1.51; C 10.47 1.13 0.84; H 9.95 1.60 1.70; C -2.73 6.92 1.22; H -2.67 6.95 2.33"}}], "denser_layers": "With 15 copies PET-MAD's relaxations left no such layer: two copies came within bonding distance (64 starts). DFT didn't try that count. So the last row is where the search ended, and a real layer may saturate before or after it.", "unevenness": "In rev-vdW-DF2 these counts lie above patches of a thinner and a denser layer: 13 (0.58 eV a cell). Either the copies gather into islands, or the denser layer rebuilds the face, or the cell or the search missed a lower arrangement.", "lower_structures": ["In rev-vdW-DF2, with 13 in the cell, a start in which one of the slab's atoms left its site ended 1.11 eV a cell lower, so that layer is at best metastable."], "whether_the_methods_agree_on_further_copies": {"margin_eV": 0.05, "on_each_member's_sign": {"agree": 2, "disagree": 0}, "on_each_pair's_order": {"agree": 0, "disagree": 0, "too_close_to_tell": 1}}, "doubts": ["Some of these results are doubtful; see the notes after them."], "notes_on_the_results": {"doubts": ["With 7, 10, 12, 13, 14 in the cell, atoms of the slab move by up to 1.6 Å, which the listed structures don't show. So those energies include a lifting of atoms or a rebuilding of the face, which wasn't searched for itself. They can lie several eV a cell above the lowest, so no further copy's energy is listed between such a row and the next."]}, "run_times": ["a search for a fragment's layers with the learned potential PET-MAD (145 atoms): 2,861 s on 16 vCPUs (AMD EPYC).", "anneals by molecular dynamics, and relaxations with a learned potential, and not DFT, 7 runs (117 to 143 atoms): 95 to 132 s each on one shared H100.", "relaxations with a learned potential, and not DFT, 7 runs (117 to 143 atoms): 1 to 3 s each on one shared H100.", "rev-vdW-DF2 relaxation of a slab in our DFT code, 22 runs (115 to 143 atoms): 60 to 852 s each on 16 vCPUs (AMD EPYC, Intel Xeon).", "rev-vdW-DF2 single point on a slab in our DFT code, with a search for lower electronic states, 9 runs (115 to 143 atoms): 61 to 2,008 s each on 16 vCPUs (AMD EPYC, Intel Xeon).", "r²SCAN+rVV10 single point on a slab in our DFT code, with a search for lower electronic states, 8 runs (115 to 143 atoms): 171 to 1,337 s each on 16 vCPUs (AMD EPYC, Intel Xeon).", "optB88-vdW single point on a slab in our DFT code, with a search for lower electronic states, 8 runs (115 to 143 atoms): 61 to 266 s each on 16 vCPUs (AMD EPYC, Intel Xeon).", "RPBE single point on a slab in our DFT code, with a search for lower electronic states, 8 runs (115 to 143 atoms): 43 to 129 s each on 16 vCPUs (AMD EPYC, Intel Xeon).", "rev-vdW-DF2 force constants of an adsorbate by finite differences in our DFT code, 7 runs (117 to 143 atoms): 307 to 798 s each on 16 vCPUs (AMD EPYC, Intel Xeon)."]}